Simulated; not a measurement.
{"formula": "Ir6Zn5Si", "space_group": "Immm", "property": "band gap", "method": {"name": "HSE06, without phonons or spin–orbit coupling", "program": "dft", "known_error": "In our tests HSE06 closed several narrow gaps, of up to 0.3 eV, and an optical one of 0.75 eV. A zero can also be false where the real crystal has a lower symmetry."}, "values": {"band_gap_eV": 0.0, "band_gap_with_spin_orbit_eV": null}, "structure": {"cell": {"a": 4.216, "b": 6.017, "c": 12.659}, "sites": [["Ir", "4g", 0, 0.2649, 0], ["Ir", "8l", 0, 0.242, 0.3399], ["Zn", "2b", 0, 0.5, 0.5], ["Zn", "4i", 0, 0, 0.1658], ["Zn", "4j", 0.5, 0, 0.324], ["Si", "2c", 0.5, 0.5, 0]], "relaxed_in": "r²SCAN", "starting_structure": "a calculated one from the Alexandria database"}, "ground_state": {"method": "r²SCAN", "program": "dft", "energy_above_hull_meV_per_atom": 4, "band_gap_eV": 0.0, "band_gap_with_spin_orbit_eV": 0.0, "magnetic_order": "none"}, "notes_on_the_results": {"notes": ["HSE06 with spin–orbit coupling wasn't run, since so plain a metal would have no gap with it either."]}, "run_times": {"this_property": ["HSE06 single point with band energies (12 atoms, 135 k-points, bands at 12 k-points): 46 s on 16 vCPUs (AMD EPYC)."]}}